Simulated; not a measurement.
{"formula": "Ba2SeS", "space_group": "R-3m", "property": "point defect", "of": {"defect": "interstitial H"}, "method": {"name": "HSE06 supercell at one k-point, with the atoms held where r²SCAN+rVV10 left them after a search in PBEsol, and corrected for its size", "program": "VASP 6.6.1, with our DFT code for the band gap and the permittivities, and pydefect 0.10.1 for the correction", "known_error": "Hydrogen's levels were 0.09 eV from measured ones on average in eight semiconductors."}, "notes": ["Charges from +1 to −1 were calculated, in a supercell of 48 atoms whose images lie 12.2 Å apart. There, at one mean-value k-point, away from Γ, VASP relaxed eleven defect structures with PBEsol, and then, with r²SCAN+rVV10, the best at each charge that the defect held. A relaxation stops, often at its first step in the second functional, once it is predicted to gain under 4 meV more in the first or 8 meV in the second, and that gain is counted. One that runs out of steps may have up to 50 meV left. The size correction (after Kumagai and Oba) uses a static permittivity of 12.3 to 12.4 by axis.", "Only its likeliest places were calculated, so a lower one may have been missed. Only the nearest neighbours are listed, so longer bonds may be left out.", "The remaining notes are on the crystal's structure and ground state.", "The gap in r²SCAN+rVV10 is typically 20 to 30% too narrow, by our tests."], "caution": "Some of these results are doubtful; see the notes after them.", "structure": {"cell": {"a": 4.595, "c": 22.526}, "sites": [["Ba", "6c", 0, 0, 0.2473], ["Se", "3a", 0, 0, 0], ["S", "3b", 0, 0, 0.5]], "relaxed_in": "r²SCAN+rVV10", "starting_structure": "a calculated one from the Alexandria database"}, "values": {"host_band_gap_eV": 2.9, "stable_charges": [1, -1], "transition_levels": [{"charges": "+1/-1", "above_valence_band_eV": 1.92, "below_conduction_band_eV": 0.98}]}, "ground_state": {"method": "r²SCAN+rVV10", "program": "our DFT code", "energy_above_hull_meV_per_atom": 4, "magnetic_order": "none"}, "notes_on_the_results": {"notes": ["VASP then ran HSE06 on four of the defect's structures and on the perfect cell, with the atoms held. Those are the states that were stable in r²SCAN or might become so, and the hybrid hasn't tested any other charge. The valence-band top is the perfect cell's highest level, moved by r²SCAN's step from its k-point to the true top, and the gap of 2.9 eV is HSE06's by our DFT code.", "As the Fermi level rises through the gap, the defect's charge goes from +1 to −1. (+1/−1) lies 1.92 eV above the valence-band top and 0.98 eV below the conduction-band bottom. It takes more than one electron at once (negative U), and there the charge 0 lies 0.71 eV higher.", "Counting from the valence-band top, the study from r²SCAN+rVV10's energies, in the same gap, has (+1/−1) at 1.82 eV.", "At a charge of +1, it has 1 S at 1.36 Å. At a charge of −1, it has 4 Ba at 2.59 Å, 3 S at 3.02 Å and 1 Se at 3.03 Å.", "HSE06 often makes so wide a gap too narrow, by a few tenths of an eV or, in the widest, by over 2 eV, so levels may lie further from one edge or both than is given, and one just inside the true gap may be missed."]}, "run_times": {"this_property": ["Our DFT code, r²SCAN single point, 2 runs (4 atoms): 4 s (64 k-points) and 5 s (256 k-points) on 4 vCPUs (AMD EPYC).", "Our DFT code, r²SCAN single point with band energies, 2 runs (4 atoms, 64 k-points): 5 s (bands at 9 k-points) and 6 s (bands at 48 k-points) on 4 vCPUs (AMD EPYC).", "Our DFT code, HSE06 single point (4 atoms, 64 k-points): 10 s on 16 vCPUs (Intel Xeon).", "Our DFT code, r²SCAN single point with band energies (4 atoms, 196 k-points, bands at 4 k-points): 10 s on 4 vCPUs (Intel Xeon).", "Our DFT code, r²SCAN DFPT Γ-point phonons, permittivity and Born charges with their ground state (4 atoms, 108 k-points, further k-points of its own for the field's response): 57 s on 4 vCPUs (Intel Xeon).", "pydefect, finite-size charge corrections, 18 runs: 2 to 3 s each on 4 vCPUs (AMD EPYC), summing to 37 s.", "Its runs, timed or not, include those on the perfect crystal, and the semilocal search for the defect's structures."]}}